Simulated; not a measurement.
{"formula": "Ta6RhIr5", "space_group": "Immm", "property": "orbital make-up of the electronic states", "method": {"name": "r²SCAN, with Löwdin's projections of the states", "program": "our DFT code", "known_error": "In our tests on 61 crystals, our DFT code and VASP agreed within 0.05 eV on a centre and 1 point on a share nine times in ten, but another choice of orbitals often changes a share by 10 to 60% of itself, and typically moves a centre by 0.1 eV, or by 0.3 for an early metal's d and 0.7 for a metal's p."}, "notes": ["Our DFT code projects the states on free atoms' orbitals, made orthogonal by Löwdin's method, and our own script averages over energy, so counts and shares are approximate.", "A shell's centre is the mean energy of the middle 80% of its filled states, over all its element's atoms, and its marks are the means around their 10% and 90% points. Its count includes its share of the bonds, so a formally empty shell has one too.", "Energies are from the Fermi level, and states are counted down to −12 eV, or −17 for Ta 5d. A shell may have gaps between its marks, so its centre is a mean and needn't be a level. Weight in a distant band can pull a mark far out, and the centre too.", "Densities of states are of both spins, and are converged to about 5%, except beside narrow peaks and in dips. Those at the Fermi level are averaged over about 0.1 eV, so beside a steep edge they take in its tail.", "The rest of the states lies in shells that aren't named, such as most elements' outer s, or in no orbital, as between the atoms. Most metals' empty p shells aren't projected on, so their neighbours' counts and shares take in part of that weight.", "These states are calculated without spin–orbit coupling, which would split Ir 5d and Ta 5d."], "structure": {"cell": {"a": 4.056, "b": 7.679, "c": 12.169}, "sites": [["Ta", "4g", 0, 0.2497, 0], ["Ta", "8l", 0, 0.2501, 0.3332], ["Rh", "2b", 0, 0.5, 0.5], ["Ir", "2c", 0.5, 0.5, 0], ["Ir", "4i", 0, 0, 0.1657], ["Ir", "4j", 0.5, 0, 0.3332]], "relaxed_in": "r²SCAN", "starting_structure": "a calculated one from the Alexandria database"}, "values": {"filled_shells": {"Ta 5d": {"electrons_per_atom": 3.9, "centre_eV": -2.9, "lower_mark_eV": -5.7, "upper_mark_eV": -0.4}, "Rh 4d": {"electrons_per_atom": 8.2, "centre_eV": -3.09, "lower_mark_eV": -5.2, "upper_mark_eV": -1.1}, "Ir 5d": {"electrons_per_atom": 7.9, "centre_eV": -3.44, "lower_mark_eV": -5.5, "upper_mark_eV": -1.2}}, "states_at_the_fermi_level_per_eV_per_atom": 0.69, "mean_states_per_eV_per_atom_in_ranges_from_the_fermi_level": {"−1.5 to 0 eV": 0.86, "−0.3 to 0 eV": 0.74, "0 to 0.3 eV": 0.66, "0 to 1.5 eV": 0.53}, "shares_at_the_fermi_level_percent": {"Ta 5d": 62, "Ir 5d": 22, "Rh 4d": 4, "the rest": 12}, "states_at_the_fermi_level_per_eV_per_atom_of_its_element": {"Ta 5d": 0.86, "Rh 4d": 0.37, "Ir 5d": 0.36}}, "ground_state": {"method": "r²SCAN", "program": "our DFT code", "energy_above_hull_meV_per_atom": 12, "magnetic_order": "none"}, "notes_on_the_results": {"notes": ["Within 1.5 eV of the Fermi level the density of states, per eV and atom and averaged over about 0.1 eV, is highest (0.99) at −0.75 eV. Within 1.5 eV of the Fermi level it is lowest (0.38) at +1.00 eV."]}, "run_times": {"this_property": ["Our DFT code, r²SCAN single point with density of states (12 atoms, 10×10×10 k-mesh, 18×18×18 k-mesh for the density of states): 92 s on 16 vCPUs (AMD EPYC)."]}}